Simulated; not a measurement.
{"formula": "LaMgIrSi2", "space_group": "I-4m2", "property": "optical response and colour of a metal", "method": {"name": "r²SCAN", "program": "dft", "known_error": "In our tests on 21 metals, its reflectance near 633 nm missed the measured one by 4 percentage points in the median, but by 19 to 28 in copper, TiN and AuAl₂, and in an earlier test by 38 in VN."}, "notes": ["The spectrum is that of independent particles, without local fields or spin–orbit coupling. The free electrons' damping isn't calculated, but taken as 0.1 eV. The transitions between bands are smeared by 0.1 eV, and their lifetimes, which would smooth peaks and dips, are left out.", "A reflectance is a flat surface's at normal incidence, and the colour is that of its mirror reflection in daylight. They and ε are means over polarisations. The film is free-standing and has that mean ε, and the sunlight is AM1.5G. The sphere is far smaller than the wavelength, and a value for a range is a mean over photon energy. The dip is the lowest clear local minimum from 390 to 750 nm, and its place is only rough.", "r²SCAN misplaces the f levels of La, so the transitions from or to them are unreliable.", "The lowest plasmon is taken as the first energy at which ε₁ rises through zero with an ε₂ under 2, or under 5 if that zero is sharp. The strongest peak of energy loss can lie far higher. Over 8 eV ε₁ often grazes zero, so the plasmon can be many eV wide, and another zero could have counted. Its energy hasn't been tested against measurement."], "caution": "The crystal's structure or ground state is in some doubt; see the notes after the results.", "structure": {"cell": {"a": 4.158, "c": 10.799}, "sites": [["La", "2a", 0, 0, 0], ["Mg", "2c", 0, 0.5, 0.25], ["Ir", "2d", 0, 0.5, 0.75], ["Si", "4e", 0, 0, 0.3858]], "relaxed_in": "r²SCAN", "starting_structure": "a calculated one from the Open Quantum Materials Database"}, "values": {"unscreened_plasma_energy_of_free_electrons_eV": 3.29, "least_unscreened_plasma_energy_over_polarisations_eV": 3.21, "polarisation_of_plasmon_and_onset": "none, as they are those of the mean ε", "lowest_plasmon_eV": 15.36, "interband_onset_eV": null, "reflectance_percent": {"450 nm": 42, "550 nm": 48, "633 nm": 46, "650 nm": 45}, "permittivity_at_633_nm": {"ε1": 5.3, "ε2": 16}, "dip_in_reflectance": {"wavelength_nm": 460, "reflectance_percent": 41}, "interband_ε2": {"0.5 eV": 44, "0.75 eV": 43, "1 eV": 32, "1.25 eV": 22, "1.5 eV": 18, "2 eV": 17, "3 eV": 13, "5 eV": 9.3}, "colour_CIELAB": {"L*": 74, "a*": -2, "b*": 5, "C*": 5}, "sunlight_absorbed_by_an_opaque_piece_percent": 48, "daylight_through_a_10_nm_film_percent": 28, "width_of_hyperbolic_range_eV": 0.0, "absorption_of_a_small_sphere_in_water_um2_per_um3": {"400 to 700 nm": 16, "700 to 1350 nm": 6.8}, "mean_interband_ε2_from_800_to_2500_nm": 32}, "ground_state": {"method": "r²SCAN", "program": "dft", "energy_above_hull_meV_per_atom": 81, "magnetic_order": "none"}, "notes_on_the_results": {"notes": ["The free electrons' plasma energy is 3.29 eV (3.2 across c and 3.5 along c). The mean ε₁ first rises through zero at 0.44 eV, but with an ε₂ of 52 that is too damped to count as a plasmon. The lowest zero that is sharp, or has little loss, is the plasmon at 15.36 eV.", "Up to 8 eV, the mean ε₂ of the transitions between bands has local peaks of 44 at 0.6 eV and 13 at 5.4 eV. It is already over 1 at 0.3 eV, the lowest energy that is looked at, so no onset is given. A clear window, in which it stays under 1 just above the plasmon, is looked for only where the plasmon lies under 5 eV.", "At 633 nm, depending on the polarisation, it reflects 44% across c and 50% along c, a contrast of 7 points by the unrounded values.", "The absorption of a small sphere of it in water has no strong, clear peak between 0.5 and 5 eV, but rises to 39 μm² per μm³ by 5 eV. The sphere's plasmon needs ε₁ near −3.5 and a small ε₂.", "From 1.15 eV to 1.46 eV, ε₁ is negative for one polarisation and positive for another, and that is the widest of several such stretches. But to count as hyperbolic it has to be larger in size than ε₂ in both, and no such range is 0.05 eV wide. Within that stretch it comes nearest at 1.24 eV, where ε is −4.3 + 23i across c and 2.7 + 23i along c.", "The remaining notes are on the crystal's structure and ground state.", "Another structure of this formula, one from our own calculations in space group P4/nmm, lies 73 meV per atom below the crystal."]}, "run_times": {"this_property": ["r²SCAN single point with independent-particle optics (5 atoms, 800 k-points, 400-point k-mesh for the optics, 69 bands, k·p interpolation between the k-points): 42 s on 4 vCPUs (AMD EPYC)."]}}